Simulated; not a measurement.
{"subject": "Diffusion of the Ni vacancy along the coincidence interface of Si-terminated NiSi2(111) with O-terminated α-quartz SiO2(0001)", "series": ["Vacancies, alone or with a guest, diffusing along the coincidence interface of Si-terminated NiSi2(111) with O-terminated α-quartz SiO2(0001), in which the moving element changes", "Diffusion of the Ni vacancy along interfaces of NiSi2 (fluorite), in which the liner or cap changes"], "method": "Plane-wave PAW r²SCAN, at a cutoff of 540 eV, with no spin–orbit coupling, zero-point energy, tunnelling or entropy. The periodic cell has 179 sites and one defect, 10.1 Å from its images. Its size is fixed, as are the atoms at its second interface, 16.6 Å away through the NiSi2 and 10.9 Å on the other side. The perfect crystal's cell has 96 sites, and meshes that are about as dense. A learned potential proposed the defect's forms and the hops between them, some of several atoms at once, from 4.5 Å into the NiSi2, where heights are negative, to 1.0 Å beyond the interface. Any Si site of the SiO2 in that zone counted as the wire's do. An optimiser of ours then relaxed on r²SCAN's forces the forms that might be lowest, and the forms and saddles of the lowest routes, aiming at 0.03 eV/Å, on 4 k-points and with a Gaussian smearing of 0.25 eV. Those runs had no spin. For some lesser hop it found only a path that stays under the route's top, and no saddle. Hops in which atoms pass from site to site in a ring round the cell, or that take an antisite about half its width from the rest of the defect, were left out. Each relaxed hop was traced from end to end, in steps that move no atom by more than about 1 Å, so a short one may have no points but its ends and its top. No frequencies were calculated. Each energy is a single point on 24 k-points, with a search for lower electronic states, extrapolated from a smearing of 0.15 eV. There the program solves a few k-points and interpolates to the rest, and the search's trials take a coarser mesh. The other methods are such single points on r²SCAN's deciding structures, on 24 k-points, scaled to their own volume of NiSi2: PBEsol (510 eV, lengths × 1.0007) and RPBE (510 eV, lengths × 1.0174). Lengths, charges and moments are r²SCAN's. A route is a chain of hops that carries the defect on without end, at least partly along the named direction, and its migration barrier is its highest point over that defect's lowest form. Either element could hop into the vacancy, making antisites near it (up to three in the search's starts), so the defect is any such group that lacks one Ni atom, and it travels whole. Routes that need a second vacancy are left out. The clean interface has the crystal's composition, and a strongly bound defect may mean that a real one doesn't. Each migration barrier counts from the lowest state in its own cell, so where the interface binds the mover it can have a higher one than the crystal and still carry more.", "known_errors": "In random cases without a gap, a second search, twice as hard and on another potential, changed the easiest direction's value by 0.03 eV on average (2% of the mean value), and by over 0.1 eV in 4 of 32, and the other direction's by 0.02 eV on average (1% of the mean value), and by over 0.1 eV in 3 of 32. In tests, mostly of metals' grain boundaries, a new search in a cell of about twice the area changed the easiest direction's value by 0.15 eV on average (8% of the mean value), and by over 0.1 eV in 7 of 12, and the other direction's by 0.13 eV on average (6% of the mean value), and by over 0.1 eV in 3 of 11. One ordered boundary or interface at 0 K isn't a real one, which is more disordered and has many routes. ", "lab_check": "This sort missed its lab check, of activation energies along wires' interfaces. Differences between liners or caps were off by 0.39 eV, or 128% of their measured size. Real liners and caps are often amorphous, and ours are crystals.", "clean_interface": {"method": "r²SCAN", "surface_cells_of_wire_and_partner": [7, 4], "angle_between_their_shortest_lattice_vectors_deg": 19.1, "wire_strain_percent": 0, "partner_principal_strains_percent": [2.4, 2.4], "wire_thickness_A": 16.6, "partner_thickness_A": 10.9, "wire_atoms_in_a_full_layer": 21, "wire_atoms_added_at_the_interface": 6, "wires_outer_layers": [{"atoms": 27, "spacing_from_the_partners_first_layer_A": 3.17}], "pairs_across_the_interface": {"Ni-O": {"shortest_A": 3.16}, "Ni-Si": {"shortest_A": 3.82}, "Si-O": {"shortest_A": 1.61, "within_2.12_A": {"pairs_per_nm2": 9.1, "mean_A": 1.64}}, "Si-Si": {"shortest_A": 3.04}}, "a_layer_of_the_wire": "It has 3 planes, over which its values are means. The outermost plane is 1.77 Å from the partner's first layer.", "work_of_separation_J_m2": 5.64, "parted_face": "The faces keep the interface's own arrangement or number of atoms, so they aren't both perfect.", "work_of_adhesion_against_a_perfect_face_J_m2": 4.92, "work_of_parting_one_layer_within_the_wire_J_m2": 2.64, "bonds_that_the_partners_bare_face_formed_A": {"O-O": [1.61, 1.61, 1.61, 1.62]}, "partner": "Every layer of it has distorted, by 0.22 to 0.83 Å.", "found_by": "learned potentials' searches over translations and the number of the wire's formula units, with the lowest forms relaxed in r²SCAN. The orientation and termination were chosen, and the interface was kept sharp.", "antisites": "The clean interface already has Ni on a site of the crystal's Si (4.9 Å from the plane). Sites here are named by their atoms in the clean cell. So a guest or vacancy in such an atom's place is really on the other sublattice, and its binding includes that antisite's removal, while the other element in its place restores the crystal's order."}, "doubts": ["Some of these results are doubtful; see the notes after them."], "in_the_perfect_crystal": [{"defect": "the Ni vacancy", "searched": {"PET-MAD": {"starts": 76, "forms": 44, "paths": 133}, "r²SCAN": {"forms": 8, "paths": 4}}, "forms": [{"form": "A", "emptiest_Ni_site_before_it_was_emptied": {"neighbours_A": {"Si": [2.33, 2.33, 2.33, 2.33, 2.33, 2.33, 2.33, 2.33]}, "next_atom_beyond_those_A": 3.81, "Voronoi_volume_A3": 11.0}, "nearest_atom_to_that_site_now_A": 2.21, "over_the_lowest_form_eV": {"r²SCAN": 0.0}}, {"form": "B", "antisites": ["Si on Ni, 2.3 Å from the empty site"], "element_of_the_empty_site": "Si", "emptiest_Si_site_before_it_was_emptied": {"neighbours_A": {"Ni": [2.33, 2.33, 2.33, 2.33], "Si": [2.69, 2.69, 2.69, 2.69, 2.69, 2.69]}, "next_atom_beyond_those_A": 3.81, "Voronoi_volume_A3": 14.0}, "nearest_atom_to_that_site_now_A": 2.19, "over_the_lowest_form_eV": {"r²SCAN": 0.36}}, {"form": "C", "antisites": ["Si on Ni, 4.5 Å from the empty site"], "element_of_the_empty_site": "Si", "emptiest_Si_site_before_it_was_emptied": {"neighbours_A": {"Ni": [2.33, 2.33, 2.33, 2.33], "Si": [2.69, 2.69, 2.69, 2.69, 2.69, 2.69]}, "next_atom_beyond_those_A": 3.81, "Voronoi_volume_A3": 14.0}, "nearest_atom_to_that_site_now_A": 2.42, "over_the_lowest_form_eV": {"r²SCAN": 0.92}}, {"form": "D", "antisites": ["Ni on Si, 2.3 Å from the empty site", "Si on Ni, 3.8 Å from the empty site"], "element_of_the_empty_site": "Ni", "emptiest_Ni_site_before_it_was_emptied": {"neighbours_A": {"Si": [2.33, 2.33, 2.33, 2.33, 2.33, 2.33, 2.33, 2.33]}, "next_atom_beyond_those_A": 3.81, "Voronoi_volume_A3": 11.0}, "nearest_atom_to_that_site_now_A": 1.92, "over_the_lowest_form_eV": {"r²SCAN": 1.37}}, {"form": "E", "antisites": ["Ni on Si, 2.7 Å from the empty site", "Si on Ni, 2.3 Å from the empty site", "Si on Ni, 2.3 Å from the empty site"], "element_of_the_empty_site": "Si", "emptiest_Si_site_before_it_was_emptied": {"neighbours_A": {"Ni": [2.33, 2.33, 2.33, 2.33], "Si": [2.69, 2.69, 2.69, 2.69, 2.69, 2.69]}, "next_atom_beyond_those_A": 3.81, "Voronoi_volume_A3": 14.0}, "nearest_atom_to_that_site_now_A": 2.0, "over_the_lowest_form_eV": {"r²SCAN": 1.41}}, {"form": "F", "antisites": ["Ni on Si, 2.3 Å from the empty site", "Si on Ni, 3.8 Å from the empty site"], "element_of_the_empty_site": "Ni", "emptiest_Ni_site_before_it_was_emptied": {"neighbours_A": {"Si": [2.33, 2.33, 2.33, 2.33, 2.33, 2.33, 2.33, 2.33]}, "next_atom_beyond_those_A": 3.81, "Voronoi_volume_A3": 11.0}, "nearest_atom_to_that_site_now_A": 1.97, "over_the_lowest_form_eV": {"r²SCAN": 1.61}}, {"form": "G", "antisites": ["Ni on Si, 4.5 Å from the empty site", "Si on Ni, 3.8 Å from the empty site"], "element_of_the_empty_site": "Ni", "emptiest_Ni_site_before_it_was_emptied": {"neighbours_A": {"Si": [2.33, 2.33, 2.33, 2.33, 2.33, 2.33, 2.33, 2.33]}, "next_atom_beyond_those_A": 3.81, "Voronoi_volume_A3": 11.0}, "nearest_atom_to_that_site_now_A": 2.13, "over_the_lowest_form_eV": {"r²SCAN": 1.81}}, {"form": "H", "antisites": ["Ni on Si, 4.5 Å from the empty site", "Si on Ni, 3.8 Å from the empty site"], "element_of_the_empty_site": "Ni", "emptiest_Ni_site_before_it_was_emptied": {"neighbours_A": {"Si": [2.33, 2.33, 2.33, 2.33, 2.33, 2.33, 2.33, 2.33]}, "next_atom_beyond_those_A": 3.81, "Voronoi_volume_A3": 11.0}, "nearest_atom_to_that_site_now_A": 2.07, "over_the_lowest_form_eV": {"r²SCAN": 2.13}}], "main_hops": [{"hop": 1, "between_forms": ["D", "E"], "atoms_that_move_A": [["Si", 1.59]], "Si_at_the_top": {"neighbours_A": {"Ni": [2.18], "Si": [2.32, 2.33]}, "next_atom_beyond_those_A": 2.66, "Voronoi_volume_A3": 15.7, "Bader_charge_e": 0.26}, "top_over_its_two_ends_eV": {"r²SCAN": [0.27, 0.23]}, "top_over_the_lowest_form_eV": {"r²SCAN": 1.64}}, {"hop": 2, "between_forms": ["A", "D"], "atoms_that_move_A": [["Si", 2.18], ["Ni", 2.17]], "Si_at_the_top": {"neighbours_A": {"Si": [2.36, 2.36, 2.37, 2.48, 2.49, 2.54, 2.6], "Ni": [2.74]}, "next_atom_beyond_those_A": 3.69, "Voronoi_volume_A3": 13.6, "Bader_charge_e": 0.2}, "top_over_its_two_ends_eV": {"r²SCAN": [2.23, 0.86]}, "top_over_the_lowest_form_eV": {"r²SCAN": 2.23}}], "lowest_route_in_any_direction": {"hops_in_a_repeat": 4, "repeat_A": 3.8, "highest_hop": 2, "migration_barrier_eV": {"r²SCAN": 2.23, "PBEsol": 2.14, "RPBE": 1.84}}}], "at_the_interface": [{"defect": "the Ni vacancy", "searched": {"PET-MAD": {"starts": 792, "forms": 367, "paths": 397}, "r²SCAN": {"forms": 7, "paths": 5, "further_tops_looked_at": 23}}, "forms": [{"form": "A", "emptiest_Ni_site_before_it_was_emptied": {"height_A": -1.3, "neighbours_A": {"Si": [2.24, 2.25, 2.3, 2.38, 2.43, 2.53], "Ni": [2.52, 2.63, 2.72]}, "next_atom_beyond_those_A": 3.16, "Voronoi_volume_A3": 13.1}, "nearest_atom_to_that_site_now_A": 2.11, "host_atoms_well_off_their_sites": 1, "over_the_lowest_form_eV": {"r²SCAN": 0.0}}, {"form": "B", "emptiest_Ni_site_before_it_was_emptied": {"height_A": -2.33, "neighbours_A": {"Si": [2.24, 2.28, 2.29, 2.36, 2.36, 2.41, 2.47], "Ni": [2.52, 2.6]}, "next_atom_beyond_those_A": 3.35, "Voronoi_volume_A3": 11.5}, "nearest_atom_to_that_site_now_A": 1.89, "over_the_lowest_form_eV": {"r²SCAN": 1.18}}, {"form": "C", "antisites": ["Ni on Si, 4.3 Å from the empty site", "Si on Ni, 4.7 Å from the empty site"], "atoms_between_sites": ["O", "Si", "Si"], "element_of_the_empty_site": "Ni", "emptiest_Ni_site_before_it_was_emptied": {"height_A": -1.3, "neighbours_A": {"Si": [2.24, 2.25, 2.3, 2.38, 2.43, 2.53], "Ni": [2.52, 2.63, 2.72]}, "next_atom_beyond_those_A": 3.16, "Voronoi_volume_A3": 13.1}, "nearest_atom_to_that_site_now_A": 2.08, "host_atoms_well_off_their_sites": 1, "over_the_lowest_form_eV": {"r²SCAN": 1.38}}, {"form": "D", "antisites": ["Ni on Si, 2.3 Å from the empty site"], "atoms_between_sites": ["O", "Si", "Si"], "element_of_the_empty_site": "Ni", "emptiest_Ni_site_before_it_was_emptied": {"height_A": -2.87, "neighbours_A": {"Si": [2.27, 2.3, 2.3, 2.33, 2.33, 2.34, 2.36]}, "next_atom_beyond_those_A": 3.73, "Voronoi_volume_A3": 13.2}, "nearest_atom_to_that_site_now_A": 1.76, "host_atoms_well_off_their_sites": 2, "over_the_lowest_form_eV": {"r²SCAN": 1.66}}, {"form": "E", "emptiest_Ni_site_before_it_was_emptied": {"height_A": -2.87, "neighbours_A": {"Si": [2.27, 2.3, 2.3, 2.33, 2.33, 2.34, 2.36]}, "next_atom_beyond_those_A": 3.73, "Voronoi_volume_A3": 13.2}, "nearest_atom_to_that_site_now_A": 2.1, "over_the_lowest_form_eV": {"r²SCAN": 1.83}}, {"form": "F", "antisites": ["Ni on Si, 2.4 Å from the empty site", "Si on Ni, 4.7 Å from the empty site"], "element_of_the_empty_site": "Ni", "emptiest_Ni_site_before_it_was_emptied": {"height_A": -1.3, "neighbours_A": {"Si": [2.24, 2.25, 2.3, 2.38, 2.43, 2.53], "Ni": [2.52, 2.63, 2.72]}, "next_atom_beyond_those_A": 3.16, "Voronoi_volume_A3": 13.1}, "nearest_atom_to_that_site_now_A": 2.22, "over_the_lowest_form_eV": {"r²SCAN": 2.11}}, {"form": "G", "emptiest_Ni_site_before_it_was_emptied": {"height_A": -2.87, "neighbours_A": {"Si": [2.27, 2.3, 2.3, 2.33, 2.33, 2.34, 2.36]}, "next_atom_beyond_those_A": 3.73, "Voronoi_volume_A3": 13.2}, "nearest_atom_to_that_site_now_A": 2.1, "host_atoms_well_off_their_sites": 1, "over_the_lowest_form_eV": {"r²SCAN": 2.76}}], "main_hops": [{"hop": 1, "between_forms": ["A", "D"], "atoms_that_move_A": [["Ni", 2.34], ["Si", 2.19], ["Si", 1.79]], "Ni_at_the_top": {"height_A": -2.22, "neighbours_A": {"Si": [2.2, 2.22, 2.3, 2.31, 2.77], "Ni": [2.42, 2.47]}, "next_atom_beyond_those_A": 3.25, "Voronoi_volume_A3": 14.3, "Bader_charge_e": -0.51}, "top_over_its_two_ends_eV": {"r²SCAN": [3.07, 1.42]}, "top_over_the_lowest_form_eV": {"r²SCAN": 3.07}}, {"hop": 2, "between_forms": ["F", "E"], "atoms_that_move_A": [["Ni", 2.3], ["Si", 2.01]], "Ni_at_the_top": {"height_A": -1.63, "neighbours_A": {"Si": [2.11, 2.25, 2.45], "Ni": [2.38, 2.38]}, "next_atom_beyond_those_A": 2.96, "Voronoi_volume_A3": 15.5, "Bader_charge_e": -0.35}, "top_over_its_two_ends_eV": {"r²SCAN": [1.21, 1.49]}, "top_over_the_lowest_form_eV": {"r²SCAN": 3.32}}, {"hop": 3, "between_forms": ["G", "E"], "atoms_that_move_A": [["Ni", 2.07]], "Ni_at_the_top": {"height_A": -1.75, "neighbours_A": {"Si": [2.18, 2.2, 2.21, 2.24]}, "next_atom_beyond_those_A": 2.82, "Voronoi_volume_A3": 16.5, "Bader_charge_e": -0.55}, "top_over_its_two_ends_eV": {"r²SCAN": [0.56, 1.5]}, "top_over_the_lowest_form_eV": {"r²SCAN": 3.32}}, {"hop": 4, "between_forms": ["B", "G"], "atoms_that_move_A": [["Ni", 2.51]], "Ni_at_the_top": {"height_A": -2.16, "neighbours_A": {"Si": [2.11, 2.16, 2.22]}, "next_atom_beyond_those_A": 2.63, "Voronoi_volume_A3": 18.9, "Bader_charge_e": -0.64}, "top_over_its_two_ends_eV": {"r²SCAN": [2.34, 0.76]}, "top_over_the_lowest_form_eV": {"r²SCAN": 3.52}}], "lowest_route_along_[-101]": {"hops_in_a_repeat": 6, "repeat_A": {"[-101]": 1.9, "[1-21]": 9.89}, "highest_hop": 4, "migration_barrier_eV": {"r²SCAN": 3.52, "PBEsol": 3.3, "RPBE": 3.02}}, "lowest_route_along_[1-21]": {"hops_in_a_repeat": 6, "repeat_A": {"[-101]": 1.9, "[1-21]": 9.89}, "highest_hop": 4, "migration_barrier_eV": {"r²SCAN": 3.52, "PBEsol": 3.3, "RPBE": 3.02}}}], "result": {"in the perfect crystal": {"migration_barrier_eV": {"r²SCAN": 2.23, "PBEsol": 2.14, "RPBE": 1.84}}, "along [-101]": {"migration_barrier_eV": {"r²SCAN": 3.52, "PBEsol": 3.3, "RPBE": 3.02}}, "along [1-21]": {"migration_barrier_eV": {"r²SCAN": 3.52, "PBEsol": 3.3, "RPBE": 3.02}}, "segregation_energy_eV_negative_if_bound": {"r²SCAN": -1.77, "PBEsol": -1.54, "RPBE": -1.55}, "easiest_top_over_the_lowest_state_in_the_perfect_crystal_eV": {"r²SCAN": 1.75, "PBEsol": 1.76, "RPBE": 1.47}, "easiest_direction_less_the_perfect_crystal_eV": {"r²SCAN": 1.29, "PBEsol": 1.15, "RPBE": 1.18}, "agreement": "The methods agree on the sign. In r²SCAN, PBEsol and RPBE the migration barrier is higher along the interface. They span 0.14 eV, or 11% of the largest.", "with_the_segregation_energy_counted": {"about": "That difference plus the segregation energy is the change in the activation energy of the flux that this defect carries, while it's dilute and in equilibrium with the perfect crystal. A strongly bound one soon fills its sites, and then gains less. Another defect may carry more.", "easiest_direction_less_the_perfect_crystal_eV": {"r²SCAN": -0.48, "PBEsol": -0.39, "RPBE": -0.37}, "agreement": "The methods agree on the sign. In r²SCAN, PBEsol and RPBE that flux has a lower activation energy along the interface. They span 0.11 eV, or 23% of the largest."}, "log10_rates": {"about": "The common logarithm of (kT/h) exp(−E/kT), per second, with that migration barrier as E. The prefactor is assumed, and entropies and correlation are left out, so it may be off by a few powers of ten. It's for a defect that is already there.", "at_100_C": {"easiest direction": {"r²SCAN": -34.7, "PBEsol": -31.7, "RPBE": -27.9, "spread": 6.8}, "perfect crystal": {"r²SCAN": -17.2, "PBEsol": -16.0, "RPBE": -12.0, "spread": 5.2}}, "at_400_C": {"easiest direction": {"r²SCAN": -13.2, "PBEsol": -11.6, "RPBE": -9.5, "spread": 3.7}, "perfect crystal": {"r²SCAN": -3.5, "PBEsol": -2.9, "RPBE": -0.6, "spread": 2.9}}}}, "structures": {"of": "the Ni vacancy, at the interface, relaxed in r²SCAN", "cell_A": [[9.52, 3.2978, 0.0], [-7.616, 6.5957, 0.0], [-0.1953, -0.3357, 27.5296]], "interface_at_z_A": 13.76, "symbols": "Si Si Si Si Si Si Si Si Si Si Si Si Si Si Si Si Si Si O O O O O O O O Ni Ni Ni Ni Ni Ni Ni Si Si Si Si Si Si Si Si Si Si Si Si Si Si Si Si Si Si Si Si Si Si Si Si Si Si Si Si Si Si Si Si Si Si Si Si Si Si Si Si Si Si Si Si Si Si Si Si Si Si Si Si Si Si Si Si O O O O O O O O Si Si Si Si O O O O O O O O Si Si Si Si O O O O O O O O Si Si Si Si O O O O O O O O Si Si Si Si O O O O O O O O Si Si Si Si Ni Ni Ni Ni Ni Ni Ni Ni Ni Ni Ni Ni Ni Ni Ni Ni Ni Ni Ni Ni Ni Ni Ni Ni Ni Ni Ni Ni Ni", "lowest_form_A": [[0.15, 2.38, 25.32], [-0.93, 5.78, 24.53], [3.78, 1.88, 24.68], [2.15, 5.79, 25.29], [0.15, 8.96, 25.32], [5.96, 5.67, 25.54], [-5.51, 5.62, 25.4], [-1.65, 3.48, 26.82], [-3.66, 6.7, 26.82], [2.12, 3.44, 26.84], [0.16, 6.78, 26.8], [5.87, 3.31, 26.74], [3.95, 6.72, 26.77], [0.19, 0.18, 26.76], [-4.75, 6.44, 22.61], [-1.24, 3.28, 22.79], [-0.02, 7.9, 22.6], [3.39, 4.51, 22.95], [3.27, 1.29, 23.21], [-1.68, 4.64, 23.58], [7.64, 2.52, 23.68], [2.84, 5.8, 23.77], [3.87, 3.5, 24.17], [0.03, 6.48, 23.38], [-0.31, 2.35, 23.74], [-5.04, 5.41, 23.82], [-1.74, 1.22, 26.25], [-3.65, 4.5, 26.31], [2.08, 1.29, 26.14], [0.28, 4.61, 26.12], [-1.82, 7.69, 25.91], [4.02, 4.52, 26.15], [2.06, 7.89, 26.2], [2.32, 1.63, 0.86], [0.44, 4.92, 0.85], [-1.53, 8.16, 0.72], [4.22, 4.85, 0.85], [2.31, 8.22, 0.9], [-1.49, 1.62, 0.93], [-3.35, 4.95, 0.97], [0.44, 2.72, 2.46], [-1.48, 6.04, 2.43], [4.23, 2.72, 2.46], [2.32, 6.03, 2.41], [0.42, 9.32, 2.41], [6.14, 5.99, 2.4], [-5.3, 6.01, 2.41], [-3.37, 7.15, 4.01], [2.35, 3.84, 4.02], [0.44, 7.15, 3.98], [6.14, 3.83, 3.97], [4.24, 7.13, 3.97], [0.43, 0.56, 4.01], [-1.46, 3.85, 4.03], [2.35, 1.62, 5.55], [0.47, 4.97, 5.54], [-1.45, 8.25, 5.55], [4.24, 4.97, 5.55], [2.34, 8.25, 5.54], [-1.48, 1.66, 5.53], [-3.36, 4.94, 5.51], [-1.4, 6.11, 7.1], [4.27, 2.76, 7.13], [2.44, 6.14, 7.17], [0.44, 9.4, 7.09], [6.08, 6.13, 7.17], [-5.25, 5.97, 7.18], [0.47, 2.78, 7.12], [-3.32, 7.17, 8.61], [2.37, 3.88, 8.6], [0.48, 7.21, 8.66], [6.16, 3.89, 8.62], [4.23, 2.85, 11.66], [0.45, 0.58, 8.6], [-1.43, 3.9, 8.55], [0.45, 5.08, 10.21], [-1.38, 8.38, 10.29], [4.22, 5.28, 10.22], [2.55, 8.29, 10.22], [-1.42, 1.67, 10.14], [-3.43, 4.99, 10.16], [2.47, 1.73, 10.19], [-1.33, 6.14, 11.7], [3.16, 1.87, 13.56], [2.37, 6.11, 11.84], [8.09, 2.93, 11.69], [6.2, 6.19, 11.67], [3.81, 6.99, 13.58], [0.49, 2.83, 11.56], [4.41, 1.45, 14.52], [0.6, 4.99, 14.49], [-0.31, 0.32, 14.71], [4.84, 6.19, 14.58], [2.12, 2.74, 14.5], [-1.82, 5.83, 15.03], [6.6, 4.16, 14.67], [2.86, 7.89, 14.55], [1.29, 3.82, 15.4], [-2.74, 7.0, 15.65], [5.84, 5.32, 15.52], [2.0, 8.87, 15.5], [-4.07, 6.33, 16.24], [0.12, 3.02, 16.22], [0.63, 8.17, 15.98], [4.95, 4.56, 16.63], [2.3, 4.59, 16.4], [-1.88, 7.77, 16.77], [-2.54, 2.96, 16.22], [-6.63, 5.96, 16.79], [-5.13, 5.98, 17.4], [-1.21, 3.05, 17.16], [-0.35, 8.0, 17.26], [3.55, 4.43, 17.42], [2.51, 0.52, 18.54], [-1.16, 4.41, 18.03], [7.27, 2.69, 18.21], [3.52, 5.58, 18.57], [3.46, 2.96, 18.08], [0.17, 6.7, 18.05], [-1.24, 1.81, 18.19], [-4.73, 4.53, 17.98], [2.98, 1.9, 19.2], [-0.45, 5.52, 18.97], [7.84, 3.88, 19.14], [4.18, 6.92, 19.18], [4.26, 1.59, 20.14], [0.82, 4.95, 19.81], [-0.36, 0.09, 19.93], [-4.15, 3.24, 20.21], [1.72, 2.5, 20.01], [-1.62, 6.13, 19.89], [6.68, 4.29, 20.21], [3.07, 7.8, 19.91], [1.11, 3.74, 20.84], [-2.46, 7.07, 20.89], [5.91, 5.35, 21.17], [2.34, 8.91, 20.82], [-3.46, 6.07, 21.69], [-0.36, 3.46, 21.45], [1.27, 8.06, 21.67], [4.64, 4.73, 21.96], [2.15, 4.04, 22.04], [-1.42, 7.93, 21.79], [-2.61, 2.58, 22.31], [-6.1, 6.43, 21.7], [-0.91, 5.17, 13.87], [7.97, 4.11, 13.75], [-5.17, 6.55, 12.04], [-1.37, 3.07, 13.04], [0.42, 0.53, 1.7], [-1.45, 3.82, 1.73], [-3.4, 7.14, 1.72], [2.33, 3.82, 1.73], [0.4, 7.13, 1.68], [6.13, 3.77, 1.64], [4.24, 7.08, 1.64], [-5.28, 6.03, 4.75], [0.45, 2.75, 4.8], [-1.46, 6.06, 4.76], [4.26, 2.76, 4.81], [2.35, 6.06, 4.76], [0.43, 9.35, 4.75], [6.14, 6.03, 4.74], [-3.25, 5.03, 7.77], [2.37, 1.65, 7.84], [0.5, 5.01, 7.83], [-1.42, 8.29, 7.86], [4.25, 4.92, 7.83], [2.28, 8.32, 7.8], [-1.47, 1.7, 7.81], [-1.44, 3.9, 10.77], [-3.23, 7.19, 10.84], [2.36, 4.0, 10.85], [0.57, 7.29, 10.92], [6.1, 4.02, 10.86], [4.35, 7.51, 11.5], [0.53, 0.64, 10.83], [4.28, 7.24, 8.91]], "top_of_the_easiest_route_A": [[0.15, 2.38, 25.32], [-0.93, 5.78, 24.53], [3.78, 1.88, 24.68], [2.15, 5.79, 25.29], [0.15, 8.96, 25.32], [5.96, 5.67, 25.54], [-5.51, 5.62, 25.4], [-1.65, 3.48, 26.82], [-3.66, 6.7, 26.82], [2.12, 3.44, 26.84], [0.16, 6.78, 26.8], [5.87, 3.31, 26.74], [3.95, 6.72, 26.77], [0.19, 0.18, 26.76], [-4.75, 6.44, 22.61], [-1.24, 3.28, 22.79], [-0.02, 7.9, 22.6], [3.39, 4.51, 22.95], [3.27, 1.29, 23.21], [-1.68, 4.64, 23.58], [7.64, 2.52, 23.68], [2.84, 5.8, 23.77], [3.87, 3.5, 24.17], [0.03, 6.48, 23.38], [-0.31, 2.35, 23.74], [-5.04, 5.41, 23.82], [-1.74, 1.22, 26.25], [-3.65, 4.5, 26.31], [2.08, 1.29, 26.14], [0.28, 4.61, 26.12], [-1.82, 7.69, 25.91], [4.02, 4.52, 26.15], [2.06, 7.89, 26.2], [2.27, 1.6, 0.86], [0.4, 4.9, 0.84], [-1.57, 8.14, 0.72], [4.17, 4.83, 0.84], [2.26, 8.19, 0.89], [-1.54, 1.59, 0.92], [-3.4, 4.91, 0.96], [0.38, 2.68, 2.46], [-1.54, 6.0, 2.43], [4.17, 2.68, 2.42], [2.25, 5.99, 2.39], [0.35, 9.28, 2.42], [6.09, 5.96, 2.38], [-5.36, 5.97, 2.38], [-3.46, 7.08, 3.98], [2.25, 3.78, 4.01], [0.34, 7.1, 3.97], [6.04, 3.78, 3.94], [4.14, 7.08, 3.95], [0.32, 0.5, 4.01], [-1.54, 3.8, 4.01], [2.26, 1.55, 5.54], [0.36, 4.91, 5.55], [-1.58, 8.18, 5.58], [4.14, 4.89, 5.45], [2.23, 8.2, 5.48], [-1.6, 1.61, 5.53], [-3.48, 4.89, 5.5], [-1.55, 6.01, 7.1], [4.13, 2.61, 7.08], [2.3, 6.04, 7.13], [0.25, 9.31, 7.1], [5.94, 6.03, 7.1], [-5.4, 5.89, 7.12], [0.33, 2.69, 7.12], [-3.49, 7.03, 8.84], [2.25, 3.77, 8.54], [0.34, 7.12, 8.61], [6.0, 3.8, 8.6], [4.05, 2.58, 11.55], [0.28, 0.51, 8.53], [-1.58, 3.83, 8.57], [0.32, 5.01, 10.18], [-1.62, 8.22, 10.35], [4.14, 5.14, 9.98], [2.48, 8.18, 10.09], [-1.61, 1.62, 10.15], [-3.86, 4.46, 9.98], [2.31, 1.64, 10.18], [-1.18, 6.07, 11.83], [3.77, 2.98, 13.77], [2.29, 6.12, 11.53], [7.92, 2.91, 11.7], [6.08, 6.04, 11.86], [3.98, 6.36, 14.0], [0.37, 2.78, 11.56], [4.75, 2.01, 14.67], [0.66, 5.03, 14.71], [-0.14, 0.07, 14.53], [5.2, 6.4, 15.07], [2.31, 2.92, 14.53], [-1.67, 6.18, 14.95], [6.86, 4.17, 14.9], [2.93, 7.51, 14.45], [1.51, 3.92, 15.53], [-2.51, 7.37, 15.66], [6.2, 5.34, 15.81], [2.21, 8.66, 15.39], [-3.84, 6.66, 16.21], [0.52, 3.03, 16.45], [0.87, 8.06, 16.07], [5.27, 4.59, 16.89], [2.63, 4.75, 16.37], [-1.64, 7.95, 16.88], [-2.15, 2.97, 16.42], [-6.3, 5.83, 16.54], [-4.92, 6.18, 17.3], [-0.84, 3.2, 17.34], [-0.11, 8.2, 17.34], [3.78, 4.61, 17.53], [2.42, 0.8, 18.32], [-0.81, 4.71, 17.92], [7.6, 3.07, 18.03], [3.67, 5.9, 18.49], [3.54, 3.22, 18.28], [0.31, 7.07, 18.41], [-0.95, 2.15, 18.55], [-4.45, 4.85, 18.11], [2.99, 2.02, 19.2], [-0.29, 5.72, 19.07], [7.92, 4.12, 19.21], [4.3, 7.21, 19.2], [4.24, 1.52, 20.08], [0.93, 5.06, 19.92], [-0.49, 0.22, 20.18], [-4.19, 3.44, 20.35], [1.73, 2.54, 20.04], [-1.58, 6.09, 19.95], [6.58, 4.46, 20.07], [3.07, 8.05, 19.8], [1.12, 3.77, 20.89], [-2.46, 7.06, 20.89], [5.87, 5.45, 21.16], [2.31, 8.97, 20.87], [-3.46, 6.07, 21.7], [-0.37, 3.5, 21.44], [1.3, 8.01, 21.68], [4.61, 4.76, 21.92], [2.13, 3.99, 22.11], [-1.42, 7.95, 21.77], [-2.6, 2.56, 22.31], [-6.11, 6.47, 21.74], [-0.8, 5.24, 13.98], [8.09, 4.06, 13.78], [-5.48, 6.12, 11.62], [-1.37, 3.09, 13.14], [0.35, 0.5, 1.7], [-1.5, 3.79, 1.72], [-3.45, 7.1, 1.7], [2.27, 3.78, 1.72], [0.34, 7.1, 1.67], [6.07, 3.74, 1.63], [4.18, 7.04, 1.63], [-5.38, 5.97, 4.71], [0.35, 2.69, 4.81], [-1.55, 6.0, 4.77], [4.16, 2.67, 4.76], [2.23, 6.0, 4.73], [0.3, 9.3, 4.77], [6.05, 5.99, 4.7], [-3.42, 4.94, 7.77], [2.24, 1.53, 7.83], [0.35, 4.9, 7.84], [-1.61, 8.16, 7.95], [4.12, 4.77, 7.68], [2.12, 8.25, 7.74], [-1.63, 1.63, 7.82], [-1.65, 3.85, 10.85], [-3.36, 5.69, 11.61], [2.24, 3.93, 10.8], [0.45, 7.3, 10.88], [5.93, 3.91, 10.86], [0.37, 0.58, 10.78], [4.06, 4.94, 12.41], [4.03, 7.03, 8.7]]}, "notes_on_the_results": {"doubts": ["For the Ni vacancy, at the interface: in this narrow cell it can travel through its periodic image, by a closed row of displaced atoms or by leaving a part of itself behind, which is no lone defect's route. Such forms, and the hops whose proposed paths do so, were set aside, though one such form lies 0.07 eV lower in r²SCAN, at the relaxations' settings. ", "For the Ni vacancy, at the interface: in its lowest form the two sides have sheared by 0.4 Å, which one defect couldn't do to a wide interface, so its energy depends on the cell's coverage."]}, "run_times": ["search for forms and paths on the learned potential PET-MAD, 2 runs (178 atoms): 2,947 to 17,170 s each on 16 vCPUs (AMD EPYC, Intel Xeon).", "r²SCAN relaxations of forms, paths and saddles in the DFT code, 54 runs (95 to 178 atoms): 212 to 7,863 s each on 8 vCPUs (AMD EPYC, AMD EPYC 9755, Intel Xeon, Intel Xeon 6975P-C, Intel Xeon Platinum 8488C).", "search for forms and paths on the learned potential PET-MAD, 16 runs (95 to 178 atoms): 3 to 3,454 s each on 8 vCPUs (AMD EPYC, Intel Xeon).", "r²SCAN single point, with a search for lower electronic states, in the DFT code, 11 runs (178 atoms): 43 to 53 s each on one H100.", "PBEsol stresses of the perfect crystal, for its lattice, in the DFT code (3 atoms): 6 s on 16 vCPUs (AMD EPYC).", "PBEsol single point, with a search for lower electronic states, in the DFT code, 2 runs (178 atoms): 23 s each on one H100.", "RPBE stresses of the perfect crystal, for its lattice, in the DFT code (3 atoms): 6 s on 16 vCPUs (AMD EPYC).", "RPBE single point, with a search for lower electronic states, in the DFT code, 2 runs (178 atoms): 26 to 28 s each on one H100.", "r²SCAN single point, with a search for lower electronic states, in the DFT code (179 atoms): 611 s on 16 vCPUs (AMD EPYC).", "PBEsol single point, with a search for lower electronic states, in the DFT code (179 atoms): 1,448 s on 16 vCPUs (Intel Xeon).", "RPBE single point, with a search for lower electronic states, in the DFT code (179 atoms): 402 s on 16 vCPUs (Intel Xeon).", "r²SCAN single point, with a search for lower electronic states, in the DFT code, 11 runs (95 to 96 atoms): 428 to 788 s each on 8 vCPUs (AMD EPYC, Intel Xeon).", "PBEsol single point, with a search for lower electronic states, in the DFT code, 3 runs (95 to 96 atoms): 265 to 292 s each on 8 vCPUs (AMD EPYC).", "RPBE single point, with a search for lower electronic states, in the DFT code, 3 runs (95 to 96 atoms): 297 to 414 s each on 8 vCPUs (AMD EPYC, Intel Xeon)."]}